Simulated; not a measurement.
{"formula": "TbTaO4", "space_group": "C2/c", "property": "point defect", "of": {"defect": "Ta on Tb's site"}, "method": {"name": "HSE06 supercell at one k-point, with the atoms held where r²SCAN left them after a search in PBEsol, and corrected for its size", "program": "VASP 6.6.1, with our DFT code for the band gap and the permittivities, and pydefect 0.10.1 for the correction"}, "notes": ["Charges from +2 to −4 were calculated, in a supercell of 60 atoms whose images lie 9.9 Å apart. There, at one mean-value k-point, away from Γ, VASP relaxed 33 defect structures with PBEsol, and then, with r²SCAN, the best at each charge that the defect held. A relaxation stops, often at its first step in the second functional, once it is predicted to gain under 4 meV more in the first or 8 meV in the second, and that gain is counted. One that runs out of steps may have up to 50 meV left. The size correction (after Kumagai and Oba) uses a static permittivity of 13 to 30 by axis.", "Each charge's spin was chosen at a k-point that splits degenerate levels, and in PBEsol unless another came close there, so a higher one may be the true one. Only the nearest neighbours are listed, so longer bonds may be left out.", "The remaining notes are on the crystal's structure and ground state.", "Tb is calculated as trivalent, with its 4f electrons held in the core, so their moment and levels are left out. Its PAW file is pslibrary's, regenerated with an added f projector that was set by agreement with VASP.", "Tb's filled 4f level can really lie above the anions' bands, and narrow the gap greatly.", "The gap in r²SCAN is usually too narrow, unless a real 4f level lies inside it.", "The ground state's values with spin–orbit coupling are our DFT code's without it, plus the changes that VASP finds in r²SCAN, since our DFT code can't add it with our PAW files that hold 4f electrons in the core."], "caution": "Some of these results are doubtful; see the notes after them.", "structure": {"cell": {"a": 7.01, "b": 10.995, "c": 5.07, "beta": 130.61}, "sites": [["Tb", "4e", 0, 0.1313, 0.25], ["Ta", "4e", 0, 0.6017, 0.25], ["O", "8f", 0.1564, 0.2905, 0.6602], ["O", "8f", 0.2421, 0.4686, 0.21]], "relaxed_in": "r²SCAN", "starting_structure": "a calculated one from the Materials Project"}, "values": {"host_band_gap_eV": 5.71, "stable_charges": null, "transition_levels": [{"charges": "+2/+1", "above_valence_band_eV": 3.86, "below_conduction_band_eV": 1.85}, {"charges": "+1/0", "above_valence_band_eV": 4.95, "below_conduction_band_eV": 0.76}, {"charges": "0/-1", "above_valence_band_eV": 5.24, "below_conduction_band_eV": 0.47}, {"charges": "-1/-2", "above_valence_band_eV": null, "below_conduction_band_eV": null}, {"charges": "-2/-3", "above_valence_band_eV": null, "below_conduction_band_eV": null}, {"charges": "-3/-4", "above_valence_band_eV": null, "below_conduction_band_eV": null}]}, "ground_state": {"method": "r²SCAN", "program": "our DFT code", "energy_above_hull_meV_per_atom": 0, "magnetic_order_without_4f_moments": "none"}, "notes_on_the_results": {"notes": ["VASP then ran HSE06 on seven of the defect's structures and on the perfect cell, with the atoms held. Those are the states that were stable in r²SCAN or might become so, with any other spin that lay lowest in PBEsol but that neither of the two could hold, and the hybrid hasn't tested any other charge. The valence-band top is the perfect cell's highest level, moved by r²SCAN's step from its k-point to the true top, and the gap of 5.7 eV is HSE06's by our DFT code. These values leave out spin–orbit coupling, which narrows the ground state's gap by 0.04 eV. The 4f electrons of Tb are held in the core, so any band edge, level or trapping that they would bring is left out.", "The study in r²SCAN has these doubts. At a charge of −2, but for the move of the conduction-band bottom to HSE06's, electrons are bound hardly more deeply than in the perfect crystal, if at all, and may lie on the host. So that charge isn't counted. Whether a charge more negative than −1 is stable isn't known, since that turns on an energy that this method can't give. The hybrid ran only on its structures, so a level beside a charge of −2 isn't settled here either.", "As the Fermi level rises through the gap, the defect's charge seems to go from +2 to +1, then 0, then −1, then −2, then −3, then −4. (+2/+1) lies 3.86 eV above the valence-band top and 1.85 eV below the conduction-band bottom. (+1/0) lies 4.95 eV above the valence-band top and 0.76 eV below the conduction-band bottom. (0/−1) lies 5.24 eV above the valence-band top and 0.47 eV below the conduction-band bottom. (−1/−2) isn't settled, and came out 5.38 eV above the valence-band top and 0.32 eV below the conduction-band bottom. (−2/−3) isn't settled, and came out 5.44 eV above the valence-band top and 0.26 eV below the conduction-band bottom. (−3/−4) isn't settled, and came out 5.54 eV above the valence-band top and 0.16 eV below the conduction-band bottom.", "Counting from the valence-band top, the study from r²SCAN's energies, in the same gap, has (+2/+1) at 3.95 eV; (+1/0) at 4.85 eV; (0/−1) at 5.19 eV; (−1/−2) at 5.44 eV; (−2/−4) at 5.54 eV. Not all of that study's levels are settled.", "At a charge of +2, it has 8 O at 2.04 to 2.33 Å, where Tb had 8 O at 2.31 to 2.46 Å. At a charge of +1, with one unpaired electron and 89% of the atoms' spin on one Ta, it has 8 O at 2.14 to 2.32 Å, where Tb had 8 O at 2.31 to 2.46 Å. At a charge of 0, with two unpaired electrons and 76% of the atoms' spin on one Ta, it has 8 O at 2.14 to 2.60 Å, where Tb had 8 O at 2.31 to 2.46 Å. At a charge of −1, with one unpaired electron and 86% of the atoms' spin on three Ta, it has 7 O at 2.04 to 2.30 Å, where Tb had 8 O at 2.31 to 2.46 Å (of which 1 O is now 2.73 Å away). At a charge of −2, with two unpaired electrons and 87% of the atoms' spin on four Ta, it has 7 O at 2.05 to 2.29 Å, where Tb had 8 O at 2.31 to 2.46 Å (of which 1 O is now 2.73 Å away).", "At a charge of −1, HSE06 leaves a force of 1.0 eV/Å, net of any in the perfect cell, on an atom, so that state might gain up to some tenths of an eV by relaxing.", "Where Ta has a partly filled d or f shell, its levels are less sure, since its structures and spins come from semilocal functionals, and a hybrid too can misplace such a shell. That near the conduction-band bottom, and at so high a charge, (−2/−3) and (−3/−4) may not lie in the gap at all, given the error of the correction for the cell's size.", "In r²SCAN another spin lay about as low at a charge of 0 and −1. The hybrid may not have been run with that spin, so such a charge may be more stable than it seems here.", "In the study in r²SCAN, the last electron at a charge of −1 is bound hardly more deeply, if at all, than one that traps itself in the perfect crystal, which gains 0.62 eV with its self-interaction avoided. So it may belong or pass to the host, and that charge may not be stable. In such a compound of Ta, HSE06's gap may be too wide as well as too narrow, and the levels' depths err with it.", "Another form of this crystal is 4 meV per atom lower, so this one may be unstable to a distortion that this supercell can't hold."], "on_the_method": {"known_error": "This sort of defect wasn't checked systematically, but donors' levels deeper than 0.1 eV were 0.3 eV from measured ones on average, and anion vacancies' 0.5 eV."}}, "run_times": {"this_property": ["Our DFT code, r²SCAN single point (12 atoms, 75 k-points): 6 s on 4 vCPUs (AMD EPYC).", "Our DFT code, HSE06 single point with band energies (12 atoms, 45 k-points, bands at 5 k-points): 50 s on 16 vCPUs (AMD EPYC).", "Our DFT code, r²SCAN single point with band energies (12 atoms, 128 k-points, bands at 4 k-points): 6 s on 4 vCPUs (AMD EPYC).", "Our DFT code, r²SCAN DFPT Γ-point phonons, permittivity and Born charges with their ground state (12 atoms, 75 k-points, 144-point k-mesh for the field's response in a reduced basis, 672-point k-mesh for the sum of the electric susceptibility): 3.7 min on 16 vCPUs (AMD EPYC).", "pydefect, finite-size charge corrections, 40 runs: 2 s each on 4 vCPUs, summing to 80 s.", "Its runs, timed or not, include those on the perfect crystal, and the semilocal search for the defect's structures."]}}